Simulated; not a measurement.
{"material": "amorphous Si₈₉La₁₁ oxynitride with 65% N", "nominal_atomic_percent": {"La": 4.46, "N": 38.66, "O": 20.82, "Si": 36.06}, "how_its_cells_were_made": "The learned potential PET-MAD-S 1.6 cooled 6 melts of about 100 atoms (starting temperature 3700 to 4300 K) at 81 to 95 K/ps, with its pressure corrected to DFT's, to 45% of their starting temperature, and then to 300 K in a few ps. VASP, in r²SCAN+rVV10 without spin, then relaxed each glass's atoms and volume at 0 K. Springs kept the hot anions from pairing. So fast a quench leaves more disorder than a real glass has, and the composition may really crystallise or unmix.", "cell": "Number 5 of 6. One cell's values scatter about the glass's.", "atoms_in_the_cell": {"La": 4, "N": 40, "O": 20, "Si": 37}, "structure": {"method": "A learned potential's quench, last relaxed in r²SCAN+rVV10 by our DFT code.", "cubic_cell_side_angstrom": 10.783, "positions_angstrom": {"La": [[4.24, 0.51, 5.53], [2.14, 6.07, 6.22], [0.82, 9.95, 6.81], [5.94, 5.89, 0.68]], "N": [[3.26, 8.53, 1.99], [1.58, 6.69, 0.77], [4.98, 7.81, 8.33], [10.21, 0.17, 3.08], [7.63, 7.9, 6.76], [9.03, 3.58, 9.11], [5.6, 5.85, 6.37], [8.75, 2.11, 1.55], [6.83, 6.86, 4.14], [7.9, 7.13, 1.29], [8.89, 1.76, 7.1], [4.33, 0.14, 0.7], [0.61, 2.32, 8.3], [10.59, 4.19, 6.94], [10.56, 1.51, 5.42], [2.29, 8.29, 7.21], [7.78, 1.08, 9.84], [6.3, 2.07, 1.79], [2.14, 0.5, 9.66], [6.72, 3.13, 8.34], [4.88, 2.85, 6.42], [7.86, 2.09, 4.35], [5.8, 4.26, 4.07], [3.36, 3.06, 8.77], [1.8, 7.01, 4.01], [3.7, 2.88, 2.51], [3.77, 5.0, 0.12], [7.3, 6.15, 8.85], [5.94, 8.81, 2.26], [8.06, 4.58, 2.67], [7.03, 3.95, 0.05], [1.48, 4.28, 1.48], [6.03, 9.5, 5.07], [8.38, 10.02, 0.96], [8.13, 5.28, 5.59], [3.81, 5.8, 2.57], [8.92, 8.97, 9.01], [4.96, 4.9, 8.62], [3.09, 8.68, 10.05], [8.71, 10.31, 5.52]], "O": [[2.74, 6.16, 8.66], [6.51, 9.37, 9.98], [10.01, 6.59, 2.91], [9.65, 6.5, 7.71], [1.14, 2.47, 3.46], [1.85, 0.08, 4.61], [4.5, 10.47, 8.68], [10.66, 6.25, 5.4], [4.49, 0.26, 3.07], [2.53, 0.93, 7.11], [1.15, 9.58, 0.78], [3.53, 4.54, 4.9], [4.31, 7.82, 4.31], [10.57, 8.68, 4.59], [0.75, 4.76, 9.67], [1.84, 1.41, 1.31], [6.63, 10.22, 7.47], [10.4, 0.72, 0.21], [9.77, 5.34, 0.65], [8.36, 8.9, 3.27]], "Si": [[7.41, 2.28, 0.41], [2.16, 8.31, 0.67], [7.53, 4.41, 9.28], [8.09, 2.15, 8.52], [2.22, 1.78, 8.47], [8.76, 1.28, 5.45], [9.44, 9.75, 4.06], [10.48, 2.43, 6.81], [7.05, 6.62, 5.81], [4.72, 1.5, 1.92], [7.73, 2.68, 2.82], [5.05, 3.27, 8.04], [2.74, 5.45, 1.28], [9.61, 5.48, 6.39], [7.29, 9.5, 6.14], [0.55, 5.3, 0.44], [5.72, 9.38, 8.57], [3.56, 10.39, 10.01], [7.28, 5.16, 4.02], [3.21, 7.34, 3.24], [4.52, 9.73, 1.95], [3.21, 7.81, 8.54], [9.41, 0.54, 1.53], [5.86, 8.28, 3.95], [1.98, 2.79, 2.13], [0.67, 1.03, 4.05], [8.9, 5.93, 1.89], [7.66, 8.71, 1.81], [0.17, 7.16, 4.06], [8.46, 7.52, 8.28], [3.45, 4.75, 9.33], [10.63, 3.84, 8.7], [8.05, 10.06, 10.03], [5.72, 6.27, 8.05], [5.09, 4.31, 5.65], [1.16, 0.35, 0.27], [4.22, 4.33, 3.37]]}}, "density": {"method": "The volume that VASP's r²SCAN+rVV10 gave after the learned potential's quench.", "known_error": "It was 4% from the measured density (root mean square) in 45 oxide glasses and dense films.", "g_per_cm3": 3.28}, "thermal_conductivity": {"method": "Calculated by the harmonic theory of Allen and Feldman, in r²SCAN+rVV10 without spin, by our plane-wave PAW DFT code. That relaxed the cell's atoms again at its volume, to 0.003 eV/Å, and found its force constants by perturbation theory, at 500 eV and Γ. They were interpolated to 4×4×4 wavevectors, with the long-ranged forces of the Born charges. A mode's diffusivity sums its couplings to the others by the heat flux, and we gave that sum's delta function a Gaussian's standard deviation of 1.6 meV, which is four spacings of the lower half of the modes. The modes have Bose–Einstein statistics, and the structure is frozen at every temperature. Anharmonicity, the long free paths of sound waves, any electrons' heat and a film's interfaces are left out.", "known_error": "It usually reads low, and it failed its check on films. For about 55 bulk oxide glasses at room temperature, it gave a median 0.8 of the measured value, and 0.65 to 1.1 for eight in ten. About a quarter of those were measured as diffusivities, which we multiplied by our own heat capacities. For 19 oxide and nitride films the median was 0.8 too, but that range was 0.5 to 1.6, and it predicted the changes between one laboratory's films no better than assuming none. In–Zn and In–Ga–Zn oxides read 0.45 to 0.75, and no oxide of Hf or Zr could be checked. Other temperatures are nearly unchecked, and the cold values can be much lower still, as Si₃N₄'s was at 100 K.", "at_300_k_w_per_m_k": 1.07, "along_x_y_and_z_at_300_k_w_per_m_k": [1.01, 1.13, 1.09], "by_temperature_w_per_m_k": {"100 K": 0.407, "150 K": 0.649, "200 K": 0.833, "250 K": 0.97, "300 K": 1.07, "400 K": 1.21, "500 K": 1.3, "600 K": 1.35}}, "dielectric_response": {"method": "Perturbation theory in r²SCAN+rVV10 by our DFT code, on a shifted 2×2×2 mesh, with the ions' part from the harmonic modes at Γ. One soft mode can dominate that part in a cell.", "known_error": "These weren't themselves checked against measurements. In 356 oxide cells both constants were a median 2% above those of a method in VASP, whose static constant erred by about 25% against measured oxides. That one was 1.6 to 1.8 times too high for five of nine films with much La or Zr, and only 0.4 to 0.6 of the four highest measured constants, those of Nb₂O₅, SrTa₂O₆, LaLuO₃ and a bismuth borate.", "electronic_dielectric_constant": 3.66, "static_dielectric_constant": 11.4, "mean_born_charges_e": {"La": 4.04, "N": -2.4, "O": -2.02, "Si": 3.25}}, "run_times": ["r²SCAN+rVV10 relaxation, perturbation theory with a field and Allen–Feldman sums in our DFT code (101 atoms): 468 s on 16 vCPUs (AMD EPYC)."]}